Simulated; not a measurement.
{"formula": "Ba3Bi2O", "space_group": "Cmcm", "property": "orbital make-up of the electronic states", "method": {"name": "r²SCAN+rVV10, with Löwdin's projections of the states", "program": "our DFT code", "known_error": "In our tests on 61 crystals, our DFT code and VASP agreed within 0.05 eV on a centre and 1 point on a share nine times in ten, but another choice of orbitals often changes a share by 10 to 60% of itself, and typically moves a centre by 0.1 eV, or by 0.3 for an early metal's d and 0.7 for a metal's p."}, "notes": ["Our DFT code projects the states on free atoms' orbitals, made orthogonal by Löwdin's method, and our own script averages over energy, so counts and shares are approximate.", "A shell's centre is the mean energy of the middle 80% of its filled states, over all its element's atoms, and its marks are the means around their 10% and 90% points. Its count includes its share of the bonds, so a formally empty shell has one too.", "What a shell has below the lowest energy that is counted, as in the 2s bands of N, O and F, is left out, so its count can be short.", "Energies are from the Fermi level, and states are counted down to −12 eV, or −17 for Ba 5p and Bi 6s. A shell may have gaps between its marks, so its centre is a mean and needn't be a level. Weight in a distant band can pull a mark far out, and the centre too.", "Densities of states are of both spins, and are converged to about 5%, except beside narrow peaks and in dips. Those at the Fermi level are averaged over about 0.1 eV, so beside a steep edge they take in its tail.", "The rest of the states lies in shells that aren't named, such as most elements' outer s, or in no orbital, as between the atoms. Most metals' empty p shells aren't projected on, so their neighbours' counts and shares take in part of that weight.", "The empty d shell of Ba is projected on for the shares, and not for the counts.", "The d shell of Ba is wide enough to take in part of the neighbours' states, so its weight at the Fermi level can be too high.", "These states are calculated without spin–orbit coupling, which would split Ba 5p and Bi 6p."], "structure": {"cell": {"a": 4.038, "b": 27.169, "c": 7.676}, "sites": [["Ba", "4c", 0, 0.2044, 0.25], ["Ba", "8f", 0, 0.408, 0.0047], ["Bi", "4c", 0, 0.0025, 0.25], ["Bi", "4c", 0, 0.819, 0.25], ["O", "4c", 0, 0.6461, 0.25]], "relaxed_in": "r²SCAN+rVV10", "starting_structure": "a calculated one from the Alexandria database"}, "values": {"filled_shells": {"Ba 5p": {"electrons_per_atom": 5.9, "centre_eV": -13.28, "lower_mark_eV": -13.8, "upper_mark_eV": -12.5}, "Bi 6s": {"electrons_per_atom": 1.9, "centre_eV": -9.97, "lower_mark_eV": -10.8, "upper_mark_eV": -9.5}, "Bi 6p": {"electrons_per_atom": 4.3, "centre_eV": -1.32, "lower_mark_eV": -2.5, "upper_mark_eV": -0.5}, "O 2p": {"electrons_per_atom": 5.2, "centre_eV": -2.97, "lower_mark_eV": -3.2, "upper_mark_eV": -2.5}}, "states_at_the_fermi_level_per_eV_per_atom": 0.19, "mean_states_per_eV_per_atom_in_ranges_from_the_fermi_level": {"−1.5 to 0 eV": 0.69, "−0.3 to 0 eV": 0.21, "0 to 0.3 eV": 0.19, "0 to 1.5 eV": 0.23}, "shares_at_the_fermi_level_percent": {"Bi 6p": 74, "Ba 5d": 18, "Bi 6s": 2, "O 2p": 1, "the rest": 5}, "states_at_the_fermi_level_per_eV_per_atom_of_its_element": {"Ba 5d": 0.069, "Bi 6s": 0.012, "Bi 6p": 0.41, "O 2p": 0.008}}, "ground_state": {"method": "r²SCAN+rVV10", "program": "our DFT code", "energy_above_hull_meV_per_atom": 58, "magnetic_order": "none"}, "notes_on_the_results": {"notes": ["Within 1.5 eV of the Fermi level the density of states, per eV and atom and averaged over about 0.1 eV, is highest (1.13) at −0.85 eV. It stays above half of that from −1.93 to −0.48 eV, which reaches beyond those 1.5 eV. Within 1.5 eV of the Fermi level it is lowest (0.19) at the Fermi level.", "The remaining notes are on the crystal's structure and ground state.", "Another structure of this formula, one built by analogy with a form of Ba₃Sb₂O, in space group Pbam, lies 30 meV per atom below the crystal."]}, "run_times": {"this_property": ["Our DFT code, r²SCAN+rVV10 single point with density of states, 2 runs (12 atoms, 405 k-points, 2,601-point k-mesh for the density of states): 2.2 min each on 16 vCPUs (AMD EPYC).", "Of these, the runs added for the analysis of the shells (methods run: r²SCAN+rVV10) used 35 vCPU-minutes.", "Of these, the runs added for the analysis of the Fermi level (methods run: r²SCAN+rVV10) used 35 vCPU-minutes.", "A calculation may also rest on runs that weren't added for it."]}}